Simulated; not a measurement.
{"material": "amorphous Nb₅₉Ta₂₄Ge₁₇ oxide", "family": "optical oxide films and glasses", "design": {"base": "Nb", "second": "Ge", "second_percent": 17, "third": "Ta", "third_percent": 24, "fourth": null, "fourth_percent": 0}, "nominal_atomic_percent": {"Ge": 4.98, "Nb": 17.28, "O": 70.72, "Ta": 7.03}, "method": "One cell of this glass, which learned potentials quenched from the melt and DFT then relaxed. One cell's values scatter about the glass's. Springs kept the hot anions from pairing. So fast a quench leaves more disorder than a real glass has, and the composition may really crystallise or unmix. VASP then calculated the cells in r²SCAN+rVV10 at one k-point, without spin. A cell counts as relaxed if no force is over 0.15 eV/Å. A learned potential proposes how the ions follow a strain or a field, and directions in which it slides are pinned. That can leave one cell's modulus a fifth too high. The moduli are Voigt's averages, an upper bound. Neighbours are counted within 1.32 times the cation's usual distance to its three nearest anions, and their means are over the cations. The mean bond length averages each kind of bond's median. The formation energy is from the elements' crystals and molecules, whose runs had their own cutoff and k-meshes, with no correction. The electrons' responses are plain r²SCAN's. The spectrum is of independent electrons on a finer mesh, with the empty bands raised by HSE06's shift. Tauc's line is fitted where α is 30,000 to 200,000 per cm, and no gap is given where it ends well below the cells' lowest transitions. The index is at 633 nm, from ε∞ in a finite field, with that spectrum's dispersion.", "check_against_measurements": {"summary": "Against measurements on dense films and bulk glasses of oxides and oxynitrides, this method's mean error, and its root-mean-square error in a change, were: density 1% low and 5% (45 cases); Young's modulus 18% low and 21% (29 cases); index 1% high and 3% (34 cases); dielectric constant κ 3% low and 37% (76 cases); Tauc gap 13% low and 23% (31 cases, and 1 with no value). Over amorphous materials of all sorts, they were 1% high and 2% for 50 bond lengths, and 1% high and 13% for 53 coordination numbers. No formation energy or thermal conductivity was compared.", "properties": {"density": {"bar": "met", "least_change_taken_as_resolved": "12%"}, "Young's modulus": {"bar": "missed, with an error in a change of 21% (23% among films), against a bar of 11% and 64% for predicting no change", "least_change_taken_as_resolved": "26%"}, "refractive index": {"bar": "missed, with an error in a change of 4.1% among films, against a bar of 3.5% and 19% for predicting no change", "least_change_taken_as_resolved": "7%"}, "dielectric constant κ": {"bar": "missed, with an error in a change of 37% (45% among films), against a bar of 15% and 90% for predicting no change", "least_change_taken_as_resolved": "57%"}, "Tauc gap": {"bar": "missed, with an error in a change of 23%, against a bar of 9% and 39% for predicting no change", "least_change_taken_as_resolved": "26%"}, "mean bond length": {"bar": "missed, with an error in a change of 2.7% among films, against a bar of 2% and 22% for predicting no change", "least_change_taken_as_resolved": "4%"}, "mean coordination number": {"bar": "missed, with an error in a change of 13% (15% among films), against a bar of 10% and 69% for predicting no change", "least_change_taken_as_resolved": "17%"}}}, "atoms_in_the_cell": {"Ge": 5, "Nb": 17, "O": 70, "Ta": 7}, "density_g_per_cm3": 4.94, "youngs_modulus_gpa": 82.205, "mean_coordination": 5.552, "mean_bond_length_angstrom": 1.95, "formation_energy_ev_per_atom": -2.722, "static_dielectric_constant": 23.07, "refractive_index": 2.092, "tauc_gap_ev": 4.203, "bulk_modulus_gpa": 60.738, "shear_modulus_gpa": 32.252, "electronic_dielectric_constant": 4.168, "hse06_gap_between_levels_at_gamma_ev": 4.147, "failures": [], "structure_from_the_learned_potential": {"cubic_cell_side_angstrom": 11.298, "positions_angstrom": {"Ge": [[3.462, 5.858, 0.123], [8.033, 3.973, 6.031], [5.714, 0.671, 5.004], [3.72, 3.356, 9.937], [6.384, 8.943, 1.572]], "Nb": [[0.965, 10.491, 0.541], [10.918, 0.221, 5.762], [0.693, 9.158, 3.807], [10.284, 10.169, 9.301], [9.277, 8.75, 5.83], [8.39, 5.288, 10.38], [6.97, 0.695, 2.179], [9.27, 2.147, 8.509], [4.49, 9.923, 7.71], [3.346, 4.477, 6.981], [5.911, 6.978, 6.16], [6.765, 10.729, 9.907], [5.832, 1.859, 8.073], [0.547, 1.9, 2.892], [1.555, 0.901, 8.425], [10.847, 7.008, 8.105], [3.533, 2.966, 3.669]], "O": [[3.246, 8.73, 8.426], [5.645, 0.331, 6.732], [7.887, 2.293, 1.879], [2.557, 2.133, 9.483], [0.295, 8.464, 9.242], [9.79, 0.797, 9.617], [1.788, 3.263, 2.698], [9.763, 5.55, 3.114], [1.136, 1.472, 6.576], [6.232, 6.806, 8.054], [5.324, 2.703, 9.687], [10.045, 5.845, 9.245], [4.18, 6.065, 6.522], [9.731, 1.583, 6.668], [6.386, 9.023, 11.101], [0.344, 9.387, 1.99], [7.042, 4.836, 2.637], [4.255, 7.047, 10.3], [1.062, 7.198, 3.851], [3.548, 4.735, 8.884], [4.777, 9.392, 2.031], [0.196, 11.235, 3.896], [3.985, 6.455, 1.651], [9.736, 8.681, 7.748], [5.133, 0.166, 9.053], [8.377, 10.018, 9.318], [4.967, 2.2, 4.686], [6.639, 7.253, 1.807], [7.202, 0.74, 4.108], [8.522, 3.618, 9.492], [7.558, 8.1, 5.792], [9.164, 10.596, 5.672], [11.125, 2.12, 4.76], [8.477, 3.47, 4.433], [7.493, 10.1, 2.244], [6.472, 5.466, 10.479], [0.95, 11.185, 9.927], [10.251, 6.789, 6.227], [11.158, 2.604, 8.438], [4.736, 10.68, 4.445], [1.507, 4.078, 7.188], [7.448, 1.081, 8.851], [8.103, 7.239, 10.092], [4.582, 4.17, 2.748], [0.172, 4.666, 5.127], [10.469, 9.867, 11.087], [11.278, 10.973, 7.721], [0.401, 0.853, 1.327], [1.876, 6.267, 10.834], [5.018, 8.75, 6.366], [0.184, 9.544, 5.66], [5.854, 9.159, 8.84], [9.976, 8.162, 4.134], [1.349, 6.616, 8.093], [7.051, 5.396, 5.95], [10.408, 2.949, 2.369], [8.923, 4.821, 0.733], [9.572, 4.098, 6.924], [2.987, 3.962, 5.089], [7.272, 2.786, 7.092], [2.688, 10.944, 1.187], [2.483, 9.569, 3.735], [2.722, 1.123, 3.442], [2.03, 8.994, 11.005], [3.625, 4.11, 0.2], [4.504, 2.977, 7.175], [5.151, 0.876, 2.199], [6.936, 0.323, 0.176], [5.34, 6.755, 4.289], [2.934, 11.204, 7.702]], "Ta": [[2.122, 7.774, 9.656], [8.726, 3.928, 2.577], [11.281, 3.2, 6.427], [6.233, 7.333, 9.843], [5.515, 5.914, 2.675], [3.696, 10.761, 2.815], [10.85, 6.259, 4.404]]}}, "structure_relaxed_by_dft": {"cubic_cell_side_angstrom": 11.332, "positions_angstrom": {"Ge": [[3.527, 5.903, 0.116], [8.084, 4.003, 6.067], [5.67, 0.654, 5.011], [3.745, 3.377, 9.958], [6.433, 8.972, 1.588]], "Nb": [[0.968, 10.504, 0.521], [10.965, 0.223, 5.771], [0.677, 9.183, 3.793], [10.282, 10.209, 9.307], [9.303, 8.792, 5.826], [8.407, 5.296, 10.434], [6.98, 0.689, 2.191], [9.261, 2.153, 8.508], [4.453, 9.994, 7.761], [3.368, 4.485, 6.988], [5.942, 7.029, 6.214], [6.762, 10.775, 9.943], [5.845, 1.869, 8.072], [0.569, 1.879, 2.893], [1.51, 0.955, 8.474], [10.843, 7.022, 8.105], [3.528, 2.996, 3.662]], "O": [[3.236, 8.769, 8.48], [5.662, 0.339, 6.751], [7.892, 2.29, 1.922], [2.577, 2.149, 9.521], [0.254, 8.46, 9.268], [9.799, 0.78, 9.611], [1.771, 3.294, 2.725], [9.811, 5.545, 3.117], [1.146, 1.427, 6.568], [6.373, 6.922, 8.088], [5.354, 2.719, 9.691], [10.01, 5.884, 9.249], [4.246, 6.076, 6.575], [9.777, 1.577, 6.666], [6.416, 9.074, 11.145], [0.329, 9.416, 1.972], [7.08, 4.848, 2.687], [4.342, 7.063, 10.328], [1.062, 7.224, 3.866], [3.567, 4.748, 8.891], [4.834, 9.441, 2.069], [0.17, 11.255, 3.881], [4.038, 6.489, 1.656], [9.754, 8.71, 7.754], [5.129, 0.197, 9.076], [8.371, 10.043, 9.349], [4.929, 2.194, 4.694], [6.688, 7.275, 1.809], [7.168, 0.707, 4.126], [8.592, 3.617, 9.525], [7.585, 8.148, 5.784], [9.198, 10.637, 5.669], [11.2, 2.123, 4.769], [8.54, 3.476, 4.474], [7.56, 10.141, 2.227], [6.511, 5.471, 10.474], [0.957, 11.231, 9.951], [10.259, 6.827, 6.224], [11.218, 2.521, 8.455], [4.647, 10.709, 4.5], [1.539, 4.02, 7.229], [7.468, 1.086, 8.873], [8.14, 7.265, 10.247], [4.592, 4.208, 2.779], [0.153, 4.689, 5.178], [10.497, 9.902, 11.089], [11.304, 10.997, 7.736], [0.443, 0.844, 1.31], [1.931, 6.29, 10.851], [5.036, 8.777, 6.453], [0.191, 9.581, 5.665], [5.817, 9.222, 8.914], [10.012, 8.188, 4.125], [1.32, 6.627, 8.105], [7.104, 5.426, 6.012], [10.426, 2.906, 2.398], [8.926, 4.789, 0.755], [9.624, 4.067, 6.998], [2.998, 3.972, 5.11], [7.339, 2.782, 7.123], [2.714, 10.945, 1.153], [2.461, 9.593, 3.695], [2.694, 1.129, 3.399], [2.005, 9.005, 11.029], [3.685, 4.143, 0.188], [4.532, 2.987, 7.177], [5.149, 0.866, 2.239], [6.883, 0.338, 0.182], [5.42, 6.796, 4.323], [2.919, 11.271, 7.738]], "Ta": [[2.08, 7.793, 9.656], [8.766, 3.921, 2.597], [0.003, 3.187, 6.437], [6.285, 7.402, 9.897], [5.564, 5.943, 2.706], [3.693, 10.802, 2.797], [10.881, 6.282, 4.411]]}}, "run_times": ["melt and quench on the learned potential PET-MAD-S 1.6 (with VASP's single points, to correct its pressure), 6 runs (99 atoms): 8,221 to 9,141 s each on 4 vCPUs (AMD EPYC).", "r²SCAN+rVV10 relaxation in VASP, 6 runs (99 atoms): 835 to 2,676 s each on 16 vCPUs (AMD EPYC, Intel Xeon).", "r²SCAN response to a field in VASP, 4 runs (99 atoms): 2,319 to 5,296 s each on 16 vCPUs (AMD EPYC, Intel Xeon).", "r²SCAN response to a field in VASP (again, by damped steps, as the Born charges had missed their sum rule), 2 runs (99 atoms): 3,129 to 4,460 s each on 16 vCPUs (AMD EPYC, Intel Xeon).", "r²SCAN+rVV10 force constants in VASP, 4 runs (99 atoms): 830 to 2,583 s each on 16 vCPUs (AMD EPYC).", "r²SCAN+rVV10 elastic constants in VASP, 6 runs (99 atoms): 1,465 to 4,673 s each on 16 vCPUs (AMD EPYC, Intel Xeon).", "HSE06 levels in VASP, 4 runs (99 atoms): 260 to 458 s each on 16 vCPUs (AMD EPYC, Intel Xeon).", "r²SCAN optical spectrum in VASP, 4 runs (99 atoms): 718 to 1,378 s each on 16 vCPUs (AMD EPYC, Intel Xeon)."]}